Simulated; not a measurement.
{"formula": "La3CuGeSe7", "space_group": "P6_3", "property": "relaxed structure and ground state", "method": {"name": "PBE", "program": "VASP 6.6.1", "in_general": "The crystal is relaxed with density functional theory in VASP, a plane-wave PAW code, using PBE, a GGA functional, with spin. DFT starts from a learned potential's guess (PET-MAD or PET-OMat) where that lies near the starting structure, and from the starting structure too where the guess goes far. A few collinear magnetic orders are tried wherever a moment survives, and the relaxation keeps the starting symmetry unless such an order lowers it. All this is at 0 K, for perfectly ordered crystals, without zero-point energy, spin–orbit coupling, a Hubbard U or long-range dispersion forces. VASP gives the energies, forces and stresses, and our own optimiser moves the atoms and the cell, with the stress corrected for the finite cutoff."}, "values": {"volume_Å3_per_atom": 26.17, "density_g_per_cm3": 5.85, "formation_energy_eV_per_atom": -1.415, "band_gap_eV": 1.18, "least_direct_gap_eV": 1.23, "magnetic_order": "none"}, "structure": {"cell": {"a": 10.804, "c": 6.214}, "sites": [["La", "6c", 0.1289, 0.355, 0], ["Cu", "2a", 0, 0, 0.028], ["Ge", "2b", "1/3", "2/3", 0.415], ["Se", "2b", "1/3", "2/3", 0.7948], ["Se", "6c", 0.0918, 0.2526, 0.5172], ["Se", "6c", 0.1007, 0.5813, 0.2596]], "relaxed_in": "PBE", "starting_structure": "a measured one from the Crystallography Open Database", "before_relaxation": {"space_group": "P6_3", "cell": {"a": 10.725, "c": 6.133}, "sites": [["La", "6c", 0.1296, 0.3563, 0], ["Cu", "2a", 0, 0, 0.0308], ["Ge", "2b", "1/3", "2/3", 0.4151], ["Se", "2b", "1/3", "2/3", 0.794], ["Se", "6c", 0.0925, 0.2543, 0.5158], ["Se", "6c", 0.1014, 0.5807, 0.2646]]}}, "measured": ["Measured at an unlisted temperature: a = 10.725 Å and c = 6.133 Å (Journal of Alloys and Compounds 335, 5, 2002; COD 1531982). The relaxed volume is 2.8% larger. In the measured cell, the relaxed fractional coordinates put every atom within 0.03 Å of its measured place."], "notes_on_the_results": {"notes": ["Relaxed La₃CuGeSe₇: space group P6_3, 24 atoms in the primitive cell, 26.17 Å³ per atom, 5.85 g/cm³", "Neighbours: La has 8 Se at 3.00 to 3.36 Å and 1 Cu at 3.37 Å. Cu has 3 Se at 2.39 Å, 2 Cu at 3.11 Å and 3 La at 3.37 Å [CuSe₃ trigonal plane]. Ge has 4 Se (1 at 2.36 and 3 at 2.40 Å) [GeSe₄ tetrahedron, angles 105 to 114°]. Se1 has 1 Ge at 2.36 Å and 3 La at 3.23 Å. Se2 has 1 Cu at 2.39 Å and 4 La (2 at 3.00, 1 at 3.15 and 1 at 3.36 Å). Se3 has 1 Ge at 2.40 Å and 3 La (1 at 3.07, 1 at 3.16 and 1 at 3.25 Å). The shortest La–Ge distance is 3.93 Å.", "Formation energy: −1.415 eV per atom, from double hcp La (space group P6_3/mmc), fcc Cu (space group Fm-3m), Ge (space group Fd-3m) and trigonal Se (space group P3_121).", "Magnetism: no moments survive from a start with parallel spins.", "Band gap (PBE): 1.18 eV, indirect, from a point near k = (0, 0, 0.1) to a point near k = (0, 0, 0.35). At their nearest, the two edges' k-points lie 0.26 Å⁻¹ apart. The least direct gap is 1.23 eV, at a point near k = (0, 0, 0.33). Here k is in the reciprocal axes of the conventional cell."]}, "run_times": {"this_calculation": ["The learned potential PET-MAD, first guess at the structure, which DFT may not use (24 atoms): 16 s on 4 vCPUs (Intel Xeon).", "VASP, PBE single point, 2 runs (24 atoms): 1.8 min (12 k-points, spin-polarised, light settings) and 3.6 min (45 k-points) on 32 vCPUs.", "The learned potential PET-OMat, finite-difference Hessian to precondition DFT's relaxation (24 atoms): 12 s on 4 vCPUs (AMD EPYC).", "VASP, PBE relaxation (24 atoms, 12 k-points, 4 steps): 6.4 min on 32 vCPUs (Intel Xeon).", "VASP, PBE single point with band energies (24 atoms, 36 k-points, bands at 56 k-points): 17 min on 32 vCPUs (AMD EPYC).", "Together these used 16 vCPU-hours."]}}